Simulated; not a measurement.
{"formula": "ScCoRhIn", "space_group": "F-43m", "property": "altermagnetism and spin splitting", "method": {"name": "r²SCAN", "program": "dft", "known_error": "Its classing of a given order agreed with a second analysis for all 137 antiferromagnets in our tests, so it is as sure as the calculated order and structure."}, "notes": ["The remaining notes are on the crystal's structure and ground state.", "r²SCAN puts the magnetic metals Cr, Fe and Co too low in energy beside many of their compounds, so one that has been made can seem unstable, most of all where that element is among its competing phases.", "r²SCAN can give a metal moments that are too large, or that the real one lacks, and can choose the wrong order."], "caution": "The crystal's structure or ground state is in some doubt; see the notes after the results.", "structure": {"cell": {"a": 6.341}, "sites": [["Sc", "4a", 0, 0, 0], ["Co", "4c", 0.25, 0.25, 0.25], ["Rh", "4d", 0.75, 0.75, 0.75], ["In", "4b", 0.5, 0.5, 0.5]], "relaxed_in": "r²SCAN", "starting_structure": "a calculated one from the Open Quantum Materials Database"}, "values": {"is_altermagnet": false, "largest_spin_moment_within_a_sphere_μB": 1.37}, "ground_state": {"method": "r²SCAN", "program": "dft", "energy_above_hull_meV_per_atom": 69, "magnetic_order": "antiferromagnetic"}, "notes_on_the_results": {"notes": ["In the calculated order, spins are opposed in 2/3 of the Co–Co pairs at 4.48 Å and in 1/3 at 6.34 Å. The real crystal's pattern can be another.", "It isn't an altermagnet, since a translation takes one spin's atoms to the other's, which makes the two spins' bands the same at every k-point. None of the orders that were searched is one.", "The remaining notes are on the crystal's structure and ground state.", "In its magnetic order, a distortion strains the crystal by up to 1.0%, which is averaged out in the structure that is given."]}}